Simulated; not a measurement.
{"formula": "Ba4CaF10", "space_group": "I4/m", "property": "band gap", "method": {"name": "HSE06, without phonons or spin–orbit coupling, but for the values that name the coupling", "program": "dft", "known_error": "In our tests on 19 halides to which it gave over 6 eV, HSE06 was 2 eV narrower than the measured gap on average."}, "notes": ["HSE06's band edges were sought on its k-mesh, at points where the ground state's bands lie at or near their edges, and where its own levels pointed to a narrower gap. So a place that symmetry doesn't fix is usually taken from those bands, and is only rough.", "Coordinates of k are in the reciprocal axes of the conventional cell."], "structure": {"cell": {"a": 9.548, "c": 6.061}, "sites": [["Ba", "8h", 0.2044, 0.3981, 0], ["Ca", "2a", 0, 0, 0], ["F", "4d", 0, 0.5, 0.25], ["F", "16i", 0.0938, 0.1874, 0.2326]], "relaxed_in": "r²SCAN", "starting_structure": "a calculated one from the Alexandria database"}, "values": {"band_gap_eV": 8.71, "gap_type": "indirect", "valence_top_at": "near k = (0.03, 0.42, 0)", "conduction_bottom_at": "Γ", "least_direct_gap_eV": 8.78, "least_direct_gap_at": "Γ", "band_gap_with_spin_orbit_eV": 8.7}, "ground_state": {"method": "r²SCAN", "program": "dft", "energy_above_hull_meV_per_atom": 31, "band_gap_eV": 7.34, "magnetic_order": "none"}, "notes_on_the_results": {"notes": ["At their nearest, the two edges' k-points lie 0.28 Å⁻¹ apart.", "The gap with spin–orbit coupling is HSE06's, less the 0.01 eV that the coupling takes from the gap in r²SCAN on this structure."]}, "run_times": {"this_property": ["HSE06 single point with band energies (15 atoms, 3×3×3 k-mesh, bands at 6 k-points): 20 s on 16 vCPUs (AMD EPYC).", "r²SCAN+SOC single point with band energies (15 atoms, 32 k-points, with a search for the band edges over many further k-points): 14 s on 16 vCPUs (AMD EPYC).", "Together these used 9.1 vCPU-minutes.", "Of these, the runs added for a study of the band edges with spin–orbit coupling (methods run: r²SCAN+SOC) used 3.7 vCPU-minutes.", "A calculation may also rest on runs that weren't added for it."]}}